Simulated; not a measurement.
{"material": "amorphous SiO₂/largely crystalline HfO₂ with an oxide layer of 75% Ga and 25% La", "family": "dipole layers between amorphous silica and largely crystalline hafnia", "design": {"dopant": "Ga", "codopant": "La", "share": 25}, "added_cations_1e14_per_cm2": {"Ga": 5.44, "La": 1.81}, "method": "Learned potentials made this structure. NEP89 quenched the two films, and PET-MAD relaxed them, and then, with every mass set to 25 u, melted the middle of the stack at 5000 K, held it at 3200 K for 4.5 ps, cooled it to 1400 K in 9 ps and then to 100 K, and relaxed it. r²SCAN at 500 eV (PAW, Γ point, dipole correction) then relaxed it for up to 12 steps, towards 0.12 eV/Å. Atoms tagged 0 stayed where the potentials put them, and those tagged 2 moved as one body. The undoped stacks' and crystalline oxides' values were calculated beforehand in the DFT code, with the same PAW files. A threshold shift is the vacuum step of a blank, which is the same stack with a layer of HfO₂, less this stack's.", "check_against_measurements": "This method missed its check: for six elements, differences between mean shifts were 0.32 V off, where 0.25 was allowed and predicting no change gives 0.44. That supports a large change's direction, and not its size. The other quantities are unchecked. No measured shift was compared for Ga.", "limits": "There is no silicon channel, gate metal or fixed charge, and the layer was put at the interface by hand. The potentials have no explicit long-range electrostatics. PET-MAD's energies favour large dipoles more than r²SCAN's do, so it probably exaggerates differences between layers. The slab's free faces can set its gap. The melt's height is fixed by an assumed volume for each oxide, which the added thickness mostly repeats.", "note": "This is one small glass. Its step scatters from glass to glass by 0.6 to 1.2 V, depending on the layer, so only the mean of many is a prediction. A state's shares are as the DFT code divides it among the atoms, and another division would give other shares.", "zero_of_the_shifts": "The blank only adds HfO₂ to HfO₂, which should shift nothing, yet its vacuum step lies 0.26 ± 0.05 V from that of the stack with no layer, for an unknown cause. So the zero of these shifts is unsure by about that much, and those from the blank were mostly more negative than the measured ones. This layer's mean shift is negative from the blank and positive from the stack with no layer, so the calculation doesn't show which way it moves a threshold.", "threshold_shift_of_all_cells_V": {"mean": -0.151, "standard_error": 0.07, "cells": 128, "mean_from_the_stack_with_no_layer": 0.114}, "r2SCAN": {"vacuum_step_hafnia_less_silica_eV": -1.548, "slab_gap_eV": 3.973, "highest_filled_state_shares": {"O": 0.95, "Si": 0.02, "Hf": 0.01, "Ga": 0.01, "La": 0.0}, "lowest_empty_state_shares": {"O": 0.5, "Si": 0.01, "Hf": 0.15, "Ga": 0.25, "La": 0.1}, "threshold_shift_V": -0.147, "largest_force_left_eV_per_angstrom": 0.452, "dopants": {"Ga": {"effective_coordination_number": 3.9, "oxygen_bond_angstrom": 1.874, "share_of_its_oxygens_on_Si": 0.28, "share_of_its_oxygens_on_Hf": 0.56}, "La": {"effective_coordination_number": 4.49, "oxygen_bond_angstrom": 2.395, "share_of_its_oxygens_on_Si": 0.0, "share_of_its_oxygens_on_Hf": 0.8}}, "Si_O_Si_bridges": 45, "oxygens_on_one_Si": 6, "O_O_bonds": 0}, "structure_from_the_learned_potentials": {"cell_angstrom": [10.5, 10.5, 29.0], "elements": "O O O O O Si Si O O O O O O O Si O O Si O O O Si Si Si Si O O Si O O O Si O Si O O O O O O O Si O O O Si O Si O O Si Si O O Si O Si O O Si Si O O O Si O Si O O Si O Si O O O O Hf Hf O Hf Hf O O O O O O O O Hf O O Hf Hf O Hf O Hf Hf O O O Hf O Hf Hf O Hf O Hf O O O O Hf O Hf Hf O Hf O Hf O Hf O O O O O O O O O O O O O O O Hf Hf Hf O O O Ga O O O Ga O O O Ga La Ga O La Ga O O O O Ga", "tags": "00010000110000011110000101110100111110010010011010111110110100111001111021121221221111122221212221111121122211212212122211121112221211222121211211111111111111111111", "positions_angstrom": [[8.595, 2.858, 5.334], [7.49, 2.323, 7.644], [4.572, 2.184, 7.929], [3.357, 4.813, 10.071], [8.938, 7.068, 8.586], [7.246, 3.088, 6.235], [4.482, 1.883, 6.339], [7.182, 4.684, 6.518], [7.98, 2.886, 11.747], [4.792, 10.456, 9.574], [0.291, 10.341, 7.999], [3.583, 8.041, 5.882], [9.866, 8.601, 6.292], [5.073, 6.066, 6.446], [10.054, 2.414, 5.936], [10.1, 4.439, 11.57], [1.881, 5.641, 12.167], [4.723, 1.578, 9.452], [3.403, 1.961, 10.292], [5.875, 2.416, 5.655], [7.478, 7.368, 6.484], [3.532, 6.531, 6.486], [8.811, 2.454, 8.566], [4.428, 7.67, 11.999], [6.568, 6.095, 7.021], [8.783, 3.78, 9.421], [2.276, 9.855, 10.472], [2.719, 1.964, 11.75], [2.935, 6.519, 8.007], [3.133, 3.447, 12.326], [10.207, 0.818, 5.598], [3.209, 9.513, 6.47], [3.282, 0.89, 12.938], [9.262, 7.301, 13.189], [0.847, 9.745, 12.744], [1.186, 1.464, 11.46], [8.922, 1.138, 9.458], [2.65, 5.409, 5.672], [6.499, 6.269, 8.642], [5.986, 2.114, 10.33], [4.184, 0.282, 6.094], [2.167, 3.931, 6.214], [0.996, 5.815, 9.732], [8.343, 9.506, 8.111], [10.048, 2.59, 7.546], [7.7, 6.755, 9.646], [3.386, 8.227, 13.075], [9.527, 10.202, 9.008], [7.872, 5.613, 10.791], [0.786, 3.398, 5.51], [3.272, 4.966, 11.692], [0.932, 10.321, 11.256], [10.155, 9.738, 10.427], [4.085, 8.057, 10.426], [0.524, 5.752, 11.307], [2.064, 4.099, 7.848], [3.566, 9.379, 9.628], [4.445, 6.015, 12.111], [1.741, 9.798, 5.874], [8.624, 4.168, 10.972], [8.673, 8.107, 7.316], [3.147, 9.31, 8.072], [10.199, 7.015, 11.878], [5.844, 8.377, 12.374], [7.226, 8.99, 11.786], [3.262, 2.797, 5.809], [2.335, 5.307, 8.919], [7.438, 8.175, 10.392], [7.239, 0.131, 11.628], [6.807, 1.727, 11.687], [8.42, 8.671, 12.835], [0.245, 10.005, 6.408], [3.963, 2.804, 23.599], [5.975, 4.375, 18.192], [2.706, 3.1, 19.577], [1.521, 2.803, 23.66], [9.693, 1.252, 19.447], [2.671, 4.553, 23.234], [9.171, 8.052, 21.645], [3.536, 1.241, 19.396], [0.082, 6.302, 22.135], [9.212, 9.808, 23.596], [4.181, 8.195, 17.037], [0.784, 8.06, 17.209], [6.932, 10.103, 17.13], [5.221, 9.689, 19.854], [7.325, 8.004, 15.675], [9.211, 2.807, 23.598], [6.77, 2.805, 23.653], [2.67, 1.052, 23.233], [6.451, 1.055, 21.834], [0.632, 4.302, 17.42], [7.917, 4.554, 23.227], [5.319, 3.896, 16.2], [1.521, 9.801, 23.658], [0.084, 2.804, 22.129], [9.173, 1.061, 21.642], [4.248, 4.501, 19.385], [1.07, 0.59, 16.506], [10.463, 9.925, 19.976], [4.818, 1.46, 17.992], [9.805, 10.092, 15.701], [2.67, 8.051, 23.235], [7.716, 0.838, 19.38], [2.167, 4.132, 15.995], [5.332, 6.305, 22.125], [6.446, 4.555, 21.836], [7.917, 8.054, 23.227], [9.133, 2.959, 15.358], [6.611, 2.304, 18.477], [3.923, 1.055, 21.648], [9.987, 1.26, 17.561], [6.77, 6.305, 23.651], [3.964, 9.807, 23.605], [0.566, 8.14, 19.225], [3.922, 8.059, 21.648], [4.315, 7.937, 19.266], [7.92, 1.055, 23.225], [1.199, 1.054, 21.844], [0.086, 9.802, 22.129], [5.205, 6.204, 20.044], [1.153, 4.531, 19.375], [5.293, 2.765, 20.057], [5.333, 2.804, 22.126], [6.69, 2.477, 16.444], [8.942, 8.278, 18.406], [0.124, 2.885, 20.059], [1.197, 4.555, 21.848], [1.523, 6.302, 23.666], [3.966, 6.305, 23.602], [2.459, 8.584, 19.312], [6.771, 9.805, 23.653], [6.317, 7.673, 18.484], [5.389, 10.4, 14.919], [9.168, 4.56, 21.643], [3.919, 4.558, 21.645], [9.212, 6.304, 23.607], [5.874, 5.416, 15.227], [1.199, 8.049, 21.846], [7.232, 9.361, 18.86], [5.332, 9.805, 22.13], [9.368, 8.298, 16.243], [2.103, 0.626, 18.212], [6.448, 8.056, 21.836], [2.203, 9.552, 15.403], [2.46, 7.815, 16.21], [2.689, 5.804, 19.267], [4.03, 2.944, 15.018], [2.294, 6.077, 15.623], [7.478, 6.176, 15.159], [3.601, 4.223, 17.318], [6.125, 1.902, 13.154], [8.528, 5.677, 16.726], [4.642, 1.396, 14.171], [7.756, 5.826, 19.03], [9.279, 3.891, 16.862], [0.03, 6.234, 19.875], [8.03, 1.133, 15.065], [2.435, 9.648, 13.58], [8.252, 6.078, 13.526], [8.436, 3.422, 18.502], [10.069, 7.522, 14.583], [1.493, 2.245, 15.64], [5.702, 9.036, 16.118]]}, "structure_after_r2SCAN": {"cell_angstrom": [10.5, 10.5, 29.0], "elements": "O O O O O Si Si O O O O O O O Si O O Si O O O Si Si Si Si O O Si O O O Si O Si O O O O O O O Si O O O Si O Si O O Si Si O O Si O Si O O Si Si O O O Si O Si O O Si O Si O O O O Hf Hf O Hf Hf O O O O O O O O Hf O O Hf Hf O Hf O Hf Hf O O O Hf O Hf Hf O Hf O Hf O O O O Hf O Hf Hf O Hf O Hf O Hf O O O O O O O O O O O O O O O Hf Hf Hf O O O Ga O O O Ga O O O Ga La Ga O La Ga O O O O Ga", "tags": "00010000110000011110000101110100111110010010011010111110110100111001111021121221221111122221212221111121122211212212122211121112221211222121211211111111111111111111", "positions_angstrom": [[8.595, 2.858, 5.334], [7.49, 2.323, 7.644], [4.572, 2.184, 7.929], [3.393, 4.887, 10.05], [8.938, 7.068, 8.586], [7.246, 3.088, 6.235], [4.482, 1.883, 6.339], [7.182, 4.684, 6.518], [7.986, 2.909, 11.771], [4.766, 10.524, 9.611], [0.291, 10.341, 7.999], [3.583, 8.041, 5.882], [9.866, 8.601, 6.292], [5.073, 6.066, 6.446], [10.054, 2.414, 5.936], [10.095, 4.503, 11.593], [1.877, 5.771, 12.109], [4.67, 1.638, 9.455], [3.3, 2.073, 10.17], [5.875, 2.416, 5.655], [7.478, 7.368, 6.484], [3.532, 6.531, 6.486], [8.811, 2.454, 8.566], [4.416, 7.716, 12.002], [6.568, 6.095, 7.021], [8.792, 3.769, 9.44], [2.27, 9.931, 10.419], [2.621, 2.077, 11.626], [2.935, 6.519, 8.007], [3.026, 3.544, 12.238], [10.207, 0.818, 5.598], [3.209, 9.513, 6.47], [3.286, 1.046, 12.746], [9.28, 7.48, 13.038], [1.003, 9.843, 12.744], [1.099, 1.538, 11.367], [8.913, 1.137, 9.453], [2.65, 5.409, 5.672], [6.499, 6.269, 8.642], [5.891, 2.238, 10.37], [4.184, 0.282, 6.094], [2.167, 3.931, 6.214], [0.972, 5.783, 9.691], [8.343, 9.506, 8.111], [10.048, 2.59, 7.546], [7.688, 6.771, 9.634], [3.352, 8.232, 13.067], [9.527, 10.202, 9.008], [7.862, 5.626, 10.77], [0.786, 3.398, 5.51], [3.258, 5.062, 11.658], [0.945, 10.364, 11.246], [10.161, 9.757, 10.432], [4.08, 8.103, 10.428], [0.51, 5.815, 11.261], [2.064, 4.099, 7.848], [3.562, 9.419, 9.624], [4.46, 6.059, 12.106], [1.741, 9.798, 5.874], [8.633, 4.202, 10.973], [8.673, 8.107, 7.316], [3.147, 9.31, 8.072], [10.19, 7.113, 11.735], [5.835, 8.436, 12.373], [7.173, 9.06, 11.703], [3.262, 2.797, 5.809], [2.335, 5.307, 8.919], [7.366, 8.197, 10.337], [7.125, 0.191, 11.504], [6.765, 1.778, 11.66], [8.447, 8.842, 12.664], [0.245, 10.005, 6.408], [3.952, 3.249, 23.286], [5.978, 4.858, 17.859], [2.754, 3.523, 19.324], [1.511, 3.249, 23.347], [9.72, 1.661, 19.124], [2.66, 4.998, 22.921], [9.16, 8.498, 21.333], [3.668, 1.661, 19.043], [0.072, 6.747, 21.823], [9.201, 10.253, 23.283], [4.02, 8.347, 16.79], [0.607, 8.215, 16.982], [6.62, 10.507, 16.706], [5.056, 10.226, 19.459], [7.162, 8.339, 15.384], [9.2, 3.252, 23.285], [6.759, 3.25, 23.34], [2.659, 1.498, 22.92], [6.44, 1.5, 21.522], [0.691, 4.691, 17.214], [7.906, 5.0, 22.914], [5.273, 4.141, 15.946], [1.511, 10.246, 23.346], [0.074, 3.25, 21.817], [9.163, 1.506, 21.329], [4.271, 4.915, 19.046], [1.082, 0.866, 16.267], [10.478, 10.381, 19.666], [4.852, 2.182, 17.589], [9.741, 10.426, 15.517], [2.659, 8.497, 22.923], [7.729, 1.293, 18.981], [2.106, 4.375, 15.701], [5.322, 6.75, 21.813], [6.436, 5.0, 21.523], [7.907, 8.499, 22.915], [9.381, 3.81, 15.091], [6.73, 2.873, 18.198], [3.912, 1.5, 21.335], [9.998, 1.729, 17.225], [6.76, 6.751, 23.338], [3.953, 10.252, 23.292], [0.447, 8.54, 18.952], [3.911, 8.504, 21.336], [4.159, 8.274, 18.934], [7.909, 1.5, 22.912], [1.188, 1.499, 21.531], [0.075, 10.248, 21.816], [5.231, 6.612, 19.745], [1.213, 4.94, 19.146], [5.375, 3.215, 19.758], [5.322, 3.25, 21.814], [6.881, 2.928, 16.155], [8.787, 8.796, 18.142], [0.135, 3.303, 19.744], [1.186, 5.001, 21.535], [1.513, 6.748, 23.353], [3.955, 6.75, 23.289], [2.329, 8.977, 18.951], [6.76, 10.251, 23.341], [6.177, 8.167, 18.191], [4.58, 10.39, 14.679], [9.157, 5.006, 21.33], [3.909, 5.004, 21.333], [9.201, 6.749, 23.294], [5.803, 5.667, 14.971], [1.188, 8.494, 21.534], [7.024, 9.904, 18.446], [5.321, 10.251, 21.817], [9.25, 8.603, 16.003], [2.182, 1.083, 17.924], [6.438, 8.501, 21.524], [2.032, 9.729, 15.31], [2.283, 7.979, 15.974], [2.752, 6.274, 18.972], [3.983, 3.176, 14.788], [2.162, 6.281, 15.296], [7.352, 6.525, 14.929], [3.554, 4.591, 17.01], [6.168, 1.94, 13.173], [8.5, 6.3, 16.537], [4.556, 1.585, 14.032], [7.645, 6.411, 18.813], [9.341, 4.592, 16.685], [0.035, 6.636, 19.606], [8.507, 1.9, 14.824], [2.67, 9.833, 13.555], [8.237, 6.291, 13.379], [8.465, 4.004, 18.249], [10.056, 7.774, 14.421], [1.425, 2.447, 15.262], [5.509, 9.257, 15.802]]}, "run_times": ["melt and quench of 2 cells with the learned potential PET-MAD, 64 runs (164 atoms): 2,254 to 5,695 s each on 4 vCPUs (AMD EPYC, Intel Xeon).", "r²SCAN relaxation, 128 runs (164 atoms): 129 to 1,368 s each on 16 vCPUs (AMD EPYC, Intel Xeon).", "HSE06 single point, 4 runs (164 atoms): 398 to 776 s each on 16 vCPUs (AMD EPYC)."]}